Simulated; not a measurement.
{"formula": "ScCoSn3", "space_group": "Cmmm", "property": "orbital make-up of the electronic states", "method": {"name": "r²SCAN, with Löwdin's projections of the states", "program": "our DFT code", "known_error": "In our tests on 61 crystals, our DFT code and VASP agreed within 0.05 eV on a centre and 1 point on a share nine times in ten, but another choice of orbitals often changes a share by 10 to 60% of itself, and typically moves a centre by 0.1 eV, or by 0.3 for an early metal's d and 0.7 for a metal's p."}, "notes": ["Our DFT code projects the states on free atoms' orbitals, made orthogonal by Löwdin's method, and our own script averages over energy, so counts and shares are approximate.", "A shell's centre is the mean energy of the middle 80% of its filled states, over all its element's atoms, and its marks are the means around their 10% and 90% points. Its count includes its share of the bonds, so a formally empty shell has one too.", "Energies are from the Fermi level, and states are counted down to −12 eV, or −17 for Sc 3d, Sn 5s and Sn 5p. A shell may have gaps between its marks, so its centre is a mean and needn't be a level. Weight in a distant band can pull a mark far out, and the centre too.", "Densities of states are of both spins, and are converged to about 5%, except beside narrow peaks and in dips. Those at the Fermi level are averaged over about 0.1 eV, so beside a steep edge they take in its tail.", "The rest of the states lies in shells that aren't named, such as most elements' outer s, or in no orbital, as between the atoms. Most metals' empty p shells aren't projected on, so their neighbours' counts and shares take in part of that weight.", "The d shell of Sc is wide enough to take in part of the neighbours' states, so its weight in the filled states and at the Fermi level can be too high.", "These states are calculated without spin–orbit coupling, which would split Sn 5p.", "The remaining notes are on the crystal's structure and ground state.", "r²SCAN puts the magnetic metals Cr, Fe and Co too low in energy beside many of their compounds, so one that has been made can seem unstable, most of all where that element is among its competing phases. r²SCAN puts grey tin, the reference for Sn, about 0.1 eV per atom too far below white tin, the metal (against the real difference in Mehl et al., arXiv:2010.07168). So a metal's formation energy can be about 0.1 eV too high for each Sn atom, as our fit to measured intermetallics also finds, with a wide scatter. That changes its energy above the hull only where elemental Sn is a competing phase."], "values": {"filled_shells": {"Sc 3d": {"electrons_per_atom": 1.8, "centre_eV": -1.61, "lower_mark_eV": -5.4, "upper_mark_eV": -0.2}, "Co 3d": {"electrons_per_atom": 8.1, "centre_eV": -1.44, "lower_mark_eV": -2.9, "upper_mark_eV": -0.5}, "Sn 5s": {"electrons_per_atom": 1.4, "centre_eV": -7.77, "lower_mark_eV": -10.2, "upper_mark_eV": -3.6}, "Sn 5p": {"electrons_per_atom": 2.8, "centre_eV": -3.27, "lower_mark_eV": -7.7, "upper_mark_eV": -0.9}}, "states_at_the_fermi_level_per_eV_per_atom": 0.49, "mean_states_per_eV_per_atom_in_ranges_from_the_fermi_level": {"−1.5 to 0 eV": 1.02, "−0.3 to 0 eV": 0.66, "0 to 0.3 eV": 0.44, "0 to 1.5 eV": 0.57}, "shares_at_the_fermi_level_percent": {"Co 3d": 35, "Sc 3d": 33, "Sn 5p": 25, "Sn 5s": 3, "the rest": 4}, "states_at_the_fermi_level_per_eV_per_atom_of_its_element": {"Sc 3d": 0.81, "Co 3d": 0.87, "Sn 5s": 0.024, "Sn 5p": 0.21}}, "structure": {"cell": {"a": 4.353, "b": 23.763, "c": 4.279}, "sites": [["Sc", "4i", 0, 0.1626, 0], ["Co", "4j", 0, 0.387, 0.5], ["Sn", "4i", 0, 0.4396, 0], ["Sn", "4j", 0, 0.0613, 0.5], ["Sn", "4j", 0, 0.2872, 0.5]], "relaxed_in": "r²SCAN", "starting_structure": "a guess, made by putting other elements into a known structure and scaling its cell"}, "ground_state": {"method": "r²SCAN", "program": "our DFT code", "energy_above_hull_meV_per_atom": 142, "magnetic_order": "none"}, "notes_on_the_results": {"notes": ["Within 1.5 eV of the Fermi level the density of states, per eV and atom and averaged over about 0.1 eV, is highest (1.53) at the upper end of that range. Within 1.5 eV of the Fermi level it is lowest (0.26) at +0.80 eV."]}, "run_times": {"this_property": ["Our DFT code, r²SCAN single point with density of states (10 atoms, 8×8×8 k-mesh, 15×15×15 k-mesh for the density of states): 56 s on 16 vCPUs (AMD EPYC)."]}}